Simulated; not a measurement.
{"formula": "TiAu4", "space_group": "I4/m", "property": "vacancy", "of": {"defect": "Ti vacancy", "charge": 0}, "method": {"name": "r²SCAN supercell, relaxed in a fixed cell", "program": "dft", "known_error": "In 25 pure metals the vacancy's energy was 0.3 eV from the measured one on average and up to 1.1 eV off; no alloy or metallic compound was checked, and of magnetic compounds only two oxides, whose O vacancies were 0.3 and 0.9 eV too high."}, "notes": ["The values leave out spin–orbit coupling."], "caution": "The crystal's structure or ground state is in some doubt; see the notes after the results.", "values": {"formation_energy_with_its_atom_put_in_its_element_eV": null, "element_as": null, "change_of_net_moment_muB": null}, "structure": {"cell": {"a": 6.51, "c": 4.008}, "sites": [["Ti", "2a", 0, 0, 0], ["Au", "8h", 0.206, 0.3947, 0]], "relaxed_in": "r²SCAN", "starting_structure": "a calculated one from the Materials Project"}, "ground_state": {"method": "r²SCAN", "program": "dft", "energy_above_hull_meV_per_atom": 0, "magnetic_order": "antiferromagnetic"}, "notes_on_the_results": {"notes": ["Its energy isn't settled. It changes the moments of atoms over 5.0 Å away by up to 0.6 μB, so the supercell has left the crystal's magnetic state. In a supercell of 60 atoms that repeats every 10.0 Å, the calculation gave 1.37 eV for the vacancy, against ω-Ti (space group P6/mmm, lower in r²SCAN than its usual form). A lone vacancy's energy in this crystal may be very different, so nothing here counts as a value. A learned potential (PET-OMat) gave DFT its first guess.", "The remaining notes are on the crystal's structure and ground state.", "Learned potentials relaxed some other structures of this formula and put them higher, and DFT didn't calculate them, so one may still be lower.", "Only some starts reach its moments, and DFT often gives such a metal moments that the real one lacks, so this one's may not be real."]}, "run_times": {"this_property": ["The learned potential PET-OMat, relaxations of a supercell with a vacancy (59 atoms, 1 defect position): 27 s on 16 vCPUs (AMD EPYC).", "r²SCAN relaxation in a fixed cell, 3 runs (16 k-points, spin-polarised): from 2.8 min to 3.7 min (both of those: 59 atoms, 4 steps) on 16 vCPUs (AMD EPYC), summing to 9.4 min.", "r²SCAN single point, 3 runs: from 38 s (59 atoms, 16 k-points) to 5.8 min (59 atoms, 144 k-points) on 16 vCPUs (AMD EPYC), summing to 7.2 min.", "r²SCAN single point (10 atoms, 96 k-points, spin-polarised): 24 s on 4 vCPUs (AMD EPYC).", "Together these used 4.6 vCPU-hours.", "Its runs, timed or not, include those on the perfect crystal, but not any shared ones behind its element's energy."]}}